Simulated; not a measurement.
{"material": "amorphous SiO₂/largely crystalline HfO₂ with an oxide layer of 75% Pr and 25% Ba", "family": "dipole layers between amorphous silica and largely crystalline hafnia", "design": {"dopant": "Ba", "codopant": "Pr", "share": 75}, "added_cations_1e14_per_cm2": {"Ba": 1.81, "Pr": 5.44}, "method": "Learned potentials made this structure. NEP89 quenched the two films, and PET-MAD relaxed them, and then, with every mass set to 25 u, melted the middle of the stack at 5000 K, held it at 3200 K for 4.5 ps, cooled it to 1400 K in 9 ps and then to 100 K, and relaxed it. r²SCAN in our DFT code at 500 eV (PAW, Γ point, dipole correction) then relaxed it for up to 12 steps, towards 0.12 eV/Å. Atoms tagged 0 stayed where the potentials put them, and those tagged 2 moved as one body. The undoped stacks' and crystalline oxides' values were calculated beforehand in our DFT code, with the same PAW files. A threshold shift is the vacuum step of a blank, which is the same stack with a layer of HfO₂, less this stack's. The learned potential is poor for open 4f shells, so it melted La in place of Pr, and only the DFT relaxation tells the two apart. There Pr is trivalent, with its 4f electrons held in the core, so their levels are left out of the gap.", "check_against_measurements": "This method missed its check: for six elements, differences between mean shifts were 0.32 V off, where 0.25 was allowed and predicting no change gives 0.44. That supports a large change's direction, and not its size. The other quantities are unchecked. No measured shift was compared for Ba. No measured shift was compared for Pr.", "limits": "There is no silicon channel, gate metal or fixed charge, and the layer was put at the interface by hand. The potentials have no explicit long-range electrostatics. PET-MAD's energies favour large dipoles more than r²SCAN's do, so it probably exaggerates differences between layers. The slab's free faces can set its gap. The melt's height is fixed by an assumed volume for each oxide, which the added thickness mostly repeats.", "note": "This is one small glass. Its step scatters from glass to glass by 0.6 to 1.2 V, depending on the layer, so only the mean of many is a prediction. A state's shares are as our DFT code divides it among the atoms, and another division would give other shares.", "caution": "Some of these results are doubtful; see the notes after them.", "zero_of_the_shifts": "The blank only adds HfO₂ to HfO₂, which should shift nothing, yet its vacuum step lies 0.26 ± 0.05 V from that of the stack with no layer, for an unknown cause. So the zero of these shifts is unsure by about that much, and those from the blank were mostly more negative than the measured ones.", "threshold_shift_of_all_cells_V": {"mean": -0.905, "standard_error": 0.081, "cells": 128, "mean_from_the_stack_with_no_layer": -0.641}, "r2SCAN": {"vacuum_step_hafnia_less_silica_eV": -1.488, "slab_gap_eV": 4.043, "highest_filled_state_shares": {"O": 0.93, "Si": 0.0, "Hf": 0.02, "Ba": 0.02, "Pr": 0.03}, "lowest_empty_state_shares": {"O": 0.57, "Si": 0.04, "Hf": 0.02, "Ba": 0.07, "Pr": 0.3}, "threshold_shift_V": -0.367, "largest_force_left_eV_per_angstrom": 0.063, "dopants": {"Ba": {"effective_coordination_number": 4.44, "oxygen_bond_angstrom": 2.663, "share_of_its_oxygens_on_Si": 0.67, "share_of_its_oxygens_on_Hf": 0.33}, "Pr": {"effective_coordination_number": 5.28, "oxygen_bond_angstrom": 2.412, "share_of_its_oxygens_on_Si": 0.64, "share_of_its_oxygens_on_Hf": 0.32}}, "Si_O_Si_bridges": 40, "oxygens_on_one_Si": 16, "O_O_bonds": 0}, "structure_from_the_learned_potentials": {"cell_angstrom": [10.5, 10.5, 30.0], "elements": "O O O O O O O O O O Si O O Si O Si O Si Si Si O O Si O Si Si O O O O O O O O O Si Si Si Si O O O O Si Si Si Si O O O O O O Si O Si Si Si O Si Si O O O Si O O O O O O O Hf O O Hf O O O Hf Hf O Hf O Hf Hf Hf Hf O Hf O O Hf O O O Hf Hf Hf O O O O O O O O O O O O Hf Hf O Hf Hf O O O Hf O O Hf O O O O O Hf O O O O O O Hf O O Hf O O O O Hf O O Ba O Pr O O Pr O Pr Pr O Ba O O O Pr O Pr", "tags": "0000001010011001100101110011100000010111111100110101001010111010101111111112112222111122112121221122222111122212112212111111212121221221221122221111111111111111111", "positions_angstrom": [[5.554, 1.892, 6.439], [6.562, 4.452, 5.931], [10.26, 9.547, 7.877], [0.335, 1.472, 8.995], [4.855, 10.169, 7.804], [3.696, 0.195, 5.463], [6.614, 6.149, 12.984], [0.95, 10.071, 5.55], [2.41, 4.755, 15.025], [6.982, 8.707, 7.905], [5.445, 3.518, 6.733], [6.714, 7.729, 14.997], [6.376, 1.642, 10.592], [2.313, 3.588, 6.367], [0.058, 5.784, 8.142], [3.491, 7.1, 9.765], [4.373, 6.85, 14.241], [0.138, 5.9, 6.528], [1.889, 1.726, 8.599], [6.706, 8.804, 16.242], [4.656, 7.613, 8.709], [2.5, 6.06, 9.006], [0.854, 4.322, 15.408], [7.968, 3.396, 9.443], [2.177, 0.62, 5.923], [10.296, 10.442, 9.205], [7.381, 1.619, 13.811], [5.772, 2.348, 15.644], [9.86, 0.709, 13.543], [8.821, 9.131, 5.846], [3.919, 3.954, 6.276], [5.776, 3.847, 8.323], [0.394, 7.495, 6.178], [2.238, 0.575, 7.532], [6.264, 9.827, 5.663], [6.748, 9.076, 11.495], [7.304, 8.705, 6.291], [6.135, 1.057, 14.766], [1.002, 5.518, 9.418], [6.859, 5.408, 10.575], [8.685, 0.544, 9.498], [8.798, 2.05, 11.59], [2.621, 8.398, 10.272], [5.794, 7.378, 13.722], [7.601, 5.665, 6.373], [6.919, 4.729, 9.127], [0.195, 6.498, 11.989], [5.696, 8.619, 12.671], [7.612, 5.646, 7.996], [4.128, 6.39, 11.044], [9.173, 5.46, 5.927], [2.371, 10.146, 12.201], [2.057, 3.175, 7.914], [10.387, 9.056, 6.334], [0.359, 9.72, 10.502], [5.102, 0.3, 6.319], [8.489, 0.946, 12.793], [5.566, 8.991, 8.669], [0.994, 4.136, 10.23], [1.582, 9.053, 11.343], [7.9, 1.899, 10.137], [7.103, 7.134, 5.836], [5.33, 8.545, 17.086], [1.957, 2.213, 5.501], [7.608, 6.316, 11.685], [1.336, 4.87, 6.017], [5.805, 9.488, 10.226], [7.633, 7.805, 11.077], [4.79, 0.658, 13.961], [0.339, 6.646, 10.401], [2.702, 1.636, 9.986], [0.865, 7.971, 12.428], [4.969, 3.123, 18.898], [1.988, 7.239, 16.484], [8.327, 4.439, 20.664], [1.361, 7.288, 23.005], [3.531, 7.068, 18.756], [9.929, 6.798, 18.579], [8.361, 5.923, 24.48], [10.111, 4.624, 24.109], [4.864, 2.039, 23.008], [4.864, 5.92, 24.477], [10.048, 5.676, 20.362], [1.18, 3.416, 16.768], [1.322, 2.979, 18.728], [8.34, 8.077, 19.034], [6.609, 9.872, 24.107], [6.614, 4.627, 24.108], [2.169, 4.575, 19.494], [6.446, 0.584, 20.403], [6.61, 8.4, 22.715], [1.36, 2.007, 20.834], [1.36, 2.038, 23.009], [10.314, 5.576, 15.676], [1.36, 8.728, 24.53], [8.359, 0.67, 24.484], [5.111, 8.245, 19.168], [10.366, 0.43, 20.372], [10.109, 9.874, 24.108], [3.112, 3.149, 22.723], [10.112, 3.15, 22.721], [8.358, 8.729, 24.527], [4.865, 3.48, 24.534], [1.58, 9.926, 20.31], [1.286, 6.755, 20.898], [4.933, 7.127, 20.918], [6.592, 6.83, 18.859], [4.858, 0.67, 24.479], [10.111, 8.399, 22.718], [3.111, 8.401, 22.717], [4.788, 4.595, 20.29], [8.361, 7.288, 23.002], [3.119, 5.982, 20.405], [8.434, 6.987, 20.82], [4.86, 7.288, 23.003], [3.112, 4.624, 24.11], [8.355, 1.531, 20.683], [1.362, 5.919, 24.478], [6.882, 9.263, 19.782], [6.645, 5.501, 20.375], [1.919, 0.836, 15.743], [10.137, 4.074, 19.117], [0.102, 7.315, 16.692], [6.78, 10.303, 15.613], [8.362, 3.481, 24.534], [10.364, 1.508, 18.666], [10.108, 5.871, 22.522], [6.478, 1.686, 18.776], [8.361, 2.037, 23.009], [4.869, 1.884, 20.883], [1.361, 3.477, 24.537], [3.104, 0.622, 22.523], [9.528, 9.523, 19.381], [3.111, 5.873, 22.523], [10.107, 0.621, 22.524], [3.026, 0.709, 20.416], [4.861, 8.728, 24.531], [6.608, 0.622, 22.523], [8.39, 2.922, 18.955], [4.55, 10.004, 19.928], [1.358, 0.669, 24.482], [6.613, 5.872, 22.52], [6.614, 3.15, 22.72], [3.11, 9.875, 24.108], [7.717, 10.164, 12.144], [8.048, 8.444, 17.054], [7.832, 4.067, 15.272], [1.075, 5.347, 12.66], [0.811, 2.707, 11.977], [6.771, 4.175, 18.698], [8.654, 2.662, 17.008], [3.354, 5.16, 12.74], [3.152, 1.913, 18.75], [10.188, 0.946, 15.998], [3.381, 2.429, 15.422], [0.013, 9.047, 15.858], [2.418, 9.177, 14.641], [0.163, 3.264, 14.39], [9.108, 6.06, 12.256], [4.232, 3.954, 17.26], [3.887, 6.111, 16.63], [3.102, 2.861, 12.761], [4.303, 1.106, 11.524]]}, "structure_after_r2SCAN": {"cell_angstrom": [10.5, 10.5, 30.0], "elements": "O O O O O O O O O O Si O O Si O Si O Si Si Si O O Si O Si Si O O O O O O O O O Si Si Si Si O O O O Si Si Si Si O O O O O O Si O Si Si Si O Si Si O O O Si O O O O O O O Hf O O Hf O O O Hf Hf O Hf O Hf Hf Hf Hf O Hf O O Hf O O O Hf Hf Hf O O O O O O O O O O O O Hf Hf O Hf Hf O O O Hf O O Hf O O O O O Hf O O O O O O Hf O O Hf O O O O Hf O O Ba O Pr O O Pr O Pr Pr O Ba O O O Pr O Pr", "tags": "0000001010011001100101110011100000010111111100110101001010111010101111111112112222111122112121221122222111122212112212111111212121221221221122221111111111111111111", "positions_angstrom": [[5.554, 1.892, 6.439], [6.562, 4.452, 5.931], [10.26, 9.547, 7.877], [0.335, 1.472, 8.995], [4.855, 10.169, 7.804], [3.696, 0.195, 5.463], [6.663, 6.186, 12.92], [0.95, 10.071, 5.55], [2.549, 4.952, 14.968], [6.982, 8.707, 7.905], [5.445, 3.518, 6.733], [6.934, 7.749, 14.896], [6.438, 1.67, 10.636], [2.313, 3.588, 6.367], [0.058, 5.784, 8.142], [3.482, 7.136, 9.758], [4.508, 6.95, 14.228], [0.138, 5.9, 6.528], [1.889, 1.726, 8.599], [6.965, 8.86, 16.099], [4.656, 7.613, 8.709], [2.515, 6.046, 9.037], [0.997, 4.492, 15.331], [7.973, 3.405, 9.396], [2.177, 0.62, 5.923], [10.296, 10.442, 9.205], [7.546, 1.729, 13.758], [5.964, 2.39, 15.652], [10.04, 0.879, 13.426], [8.821, 9.131, 5.846], [3.919, 3.954, 6.276], [5.776, 3.847, 8.323], [0.394, 7.495, 6.178], [2.238, 0.575, 7.532], [6.264, 9.827, 5.663], [6.857, 9.156, 11.457], [7.304, 8.705, 6.291], [6.314, 1.141, 14.71], [1.001, 5.525, 9.418], [6.915, 5.432, 10.561], [8.684, 0.546, 9.472], [8.899, 2.114, 11.505], [2.595, 8.442, 10.19], [5.928, 7.445, 13.669], [7.601, 5.665, 6.373], [6.919, 4.729, 9.127], [0.25, 6.539, 11.969], [5.826, 8.708, 12.659], [7.612, 5.646, 7.996], [4.154, 6.52, 11.06], [9.173, 5.46, 5.927], [2.457, 10.179, 12.146], [2.057, 3.175, 7.914], [10.387, 9.056, 6.334], [0.357, 9.749, 10.521], [5.102, 0.3, 6.319], [8.624, 1.032, 12.726], [5.566, 8.991, 8.669], [0.95, 4.139, 10.202], [1.62, 9.095, 11.316], [7.939, 1.922, 10.108], [7.103, 7.134, 5.836], [5.582, 8.644, 16.942], [1.957, 2.213, 5.501], [7.677, 6.366, 11.637], [1.336, 4.87, 6.017], [5.856, 9.524, 10.212], [7.707, 7.857, 11.034], [4.952, 0.783, 13.909], [0.345, 6.674, 10.382], [2.707, 1.659, 9.985], [0.944, 7.997, 12.407], [5.285, 3.393, 18.694], [2.021, 7.446, 16.379], [8.627, 4.725, 20.531], [1.669, 7.556, 22.859], [3.78, 7.373, 18.64], [10.184, 7.043, 18.437], [8.669, 6.19, 24.335], [10.419, 4.891, 23.964], [5.171, 2.307, 22.862], [5.171, 6.188, 24.332], [10.356, 5.953, 20.205], [1.394, 3.599, 16.674], [1.609, 3.226, 18.625], [8.621, 8.327, 18.928], [6.917, 10.14, 23.961], [6.922, 4.894, 23.962], [2.459, 4.894, 19.255], [6.744, 0.854, 20.254], [6.918, 8.667, 22.57], [1.669, 2.29, 20.69], [1.668, 2.305, 22.864], [10.431, 5.725, 15.553], [1.668, 8.996, 24.384], [8.667, 0.938, 24.339], [5.397, 8.497, 19.031], [10.665, 0.681, 20.226], [10.417, 10.142, 23.962], [3.42, 3.417, 22.578], [10.419, 3.417, 22.576], [8.666, 8.997, 24.382], [5.172, 3.747, 24.389], [1.887, 10.219, 20.143], [1.588, 7.02, 20.765], [5.224, 7.388, 20.776], [6.887, 7.086, 18.758], [5.166, 0.938, 24.334], [10.419, 8.667, 22.572], [3.419, 8.668, 22.572], [5.068, 4.85, 20.104], [8.668, 7.555, 22.857], [3.406, 6.245, 20.253], [8.743, 7.272, 20.696], [5.168, 7.556, 22.858], [3.42, 4.891, 23.964], [8.652, 1.803, 20.564], [1.67, 6.186, 24.333], [7.162, 9.548, 19.577], [6.93, 5.746, 20.238], [2.188, 1.036, 15.698], [10.44, 4.323, 19.016], [0.138, 7.562, 16.481], [7.004, 10.356, 15.474], [8.67, 3.748, 24.389], [10.634, 1.768, 18.543], [10.416, 6.138, 22.377], [6.786, 1.949, 18.641], [8.669, 2.305, 22.864], [5.176, 2.151, 20.743], [1.668, 3.745, 24.392], [3.412, 0.889, 22.378], [9.795, 9.802, 19.232], [3.419, 6.14, 22.378], [10.415, 0.889, 22.379], [3.346, 0.986, 20.264], [5.169, 8.996, 24.385], [6.916, 0.89, 22.378], [8.699, 3.172, 18.828], [4.848, 10.27, 19.779], [1.666, 0.937, 24.336], [6.921, 6.139, 22.374], [6.922, 3.418, 22.575], [3.418, 10.143, 23.962], [7.867, 10.213, 12.119], [8.327, 8.499, 16.893], [7.944, 4.247, 15.202], [1.138, 5.373, 12.61], [0.891, 2.745, 11.984], [7.088, 4.44, 18.55], [8.925, 2.891, 16.89], [3.406, 5.281, 12.741], [3.465, 2.203, 18.607], [10.452, 1.22, 15.859], [3.608, 2.652, 15.318], [0.173, 9.321, 15.69], [2.63, 9.377, 14.614], [0.34, 3.365, 14.356], [9.16, 6.119, 12.262], [4.558, 4.224, 17.057], [3.948, 6.364, 16.55], [3.247, 2.961, 12.755], [4.349, 1.174, 11.517]]}, "notes_on_the_results": {"known_limit": "Where our DFT code holds a lanthanide's 4f shell in the core, it uses pslibrary's PAW files with an added f projector. That projector was set by agreement with VASP, so a repeat in VASP isn't wholly independent. "}, "run_times": ["melt and quench of 2 cells with the learned potential PET-MAD, 64 runs (163 atoms): 4,009 to 5,451 s each on 4 vCPUs (AMD EPYC).", "r²SCAN relaxation in our DFT code, 128 runs (163 atoms): 138 to 1,197 s each on 16 vCPUs (AMD EPYC, Intel Xeon).", "HSE06 single point in our DFT code, 4 runs (163 atoms): 580 to 788 s each on 16 vCPUs (AMD EPYC)."]}